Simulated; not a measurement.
{"formula": "FrRa2Ni2F9", "space_group": "R3m", "property": "relaxed structure and formation energy", "method": {"name": "r²SCAN+U (U = 2.4 eV on Ni)", "program": "dft", "known_error": "On oxides and halides with a U in our tests, it missed measured formation enthalpies by 0.03 eV per atom and volumes by 1% on average."}, "notes": ["DFT took every step of the relaxation. No distortion of lower symmetry was looked for, except any that an order of spins or orbitals brings, so the crystal may be unstable against one.", "The values with spin–orbit coupling rest on a further run, with no atom moved and the spins started along c. All the others leave it out.", "The hull is built from a list of measured and predicted phases of these elements, in the same method. Most of those were relaxed by a learned potential and then loosely by DFT, which in a few left the potential's cell as it was.", "The energies of the metals with a U, and of O₂, F₂ and Cl₂, each have a shift that is fitted to measured formation enthalpies.", "In our tests on fluorides of Cr and Co, the method favoured the metal's higher valence by about 0.2 eV per metal atom, which bears on the energy above the hull.", "A label such as Ra1 counts that element's sites, in the structure's order.", "The formation energy is relative to bcc Fr (a calculated form, as the solid has never been made), bcc Ra, Ni's fitted energy and F₂'s fitted energy.", "Our list of phases has no other structure of this formula, so none was compared.", "Nearly all the compounds of Fr and Ra from which the hull is built are copies of like elements' compounds, so a missing competing phase is likelier than usual.", "In our tests on five chlorides and bromides, the gap in r²SCAN with a U was up to 1.5 eV too narrow. We have tested no fluoride, whose gap may be several eV too narrow.", "With spin–orbit coupling a gap in r²SCAN+U is usually too narrow, so it needn't be nearer the real one than the gap without.", "r²SCAN+U can choose the wrong magnetic order, or give one to a crystal that really has none."], "values": {"formation_energy_eV_per_atom": -3.173, "energy_above_hull_meV_per_atom": 16, "band_gap_eV": 5.09, "gap_is_direct": false, "least_direct_gap_eV": 5.19, "density_g_per_cm3": 7.18, "volume_Å3_per_atom": 15.92, "magnetic_order": "ferrimagnetic", "kind_of_order_is_decided_in_this_method": true, "net_moment_μB_per_formula_unit": 0.0, "formation_energy_with_spin_orbit_eV_per_atom": -3.171, "band_gap_with_spin_orbit_eV": 4.88, "dimensions_of_bonding": 3, "is_polar": true, "nearest_neighbours_Å": {"Ni–F": 1.96, "Ra–F": 2.8, "Fr–F": 3.0}, "neighbours": {"Fr": "12 F (6 at 3.00, 3 at 3.04 and 3 at 3.23 Å) [FrF₁₂ anticuboctahedron]", "Ra1": "12 F (3 at 2.80, 3 at 2.82 and 6 at 2.98 Å) [RaF₁₂ cuboctahedron]", "Ra2": "12 F (3 at 2.87, 6 at 3.03 and 3 at 3.15 Å) [RaF₁₂ anticuboctahedron]", "Ni1 and Ni2": "6 F at 1.96 to 2.10 Å [NiF₆ octahedron, angles 85 to 97°]", "F1": "2 Ni at 2.10 Å (173° apart), 3 Ra (2 at 2.98 and 1 at 3.15 Å) and 1 Fr at 3.23 Å", "F2": "1 Ni at 1.98 Å, 2 Ra at 2.80 and 2.87 Å and 2 Fr at 3.00 Å", "F3": "1 Ni at 1.96 Å, 3 Ra (1 at 2.82 and 2 at 3.03 Å) and 1 Fr at 3.04 Å"}, "shortest_distances_of_other_pairs_Å": {"Ra–Ni": 3.63, "Fr–Ni": 3.7, "Fr–Ra": 3.93}, "lowest_mixture_of_other_formulas": [{"formula": "Ra2NiF6", "space_group": "I4/mmm", "share_of_atoms": 0.643, "formation_energy_eV_per_atom": -3.525, "structure_is_by_analogy": true}, {"formula": "FrNiF3", "space_group": "P6_3/mmc", "share_of_atoms": 0.357, "formation_energy_eV_per_atom": -2.586, "structure_is_by_analogy": true}], "energy_above_that_mixture_meV_per_atom": 16}, "structure": {"cell": {"a": 5.947, "c": 21.833}, "sites": [["Fr", "3a", 0, 0, 0], ["Ra", "3a", 0, 0, 0.2146], ["Ra", "3a", 0, 0, 0.4208], ["Ni", "3a", 0, 0, 0.6034], ["Ni", "3a", 0, 0, 0.8267], ["F", "9b", 0.16, 0.84, 0.5436], ["F", "9b", 0.1675, 0.8325, 0.3155], ["F", "9b", 0.1631, 0.8369, 0.7803]], "relaxed_in": "r²SCAN+U (U = 2.4 eV on Ni)", "before_relaxation": {"source": "a guess, made by putting other elements into another crystal's structure, with its cell estimated from like compounds, by learned potentials and a fit to DFT's volumes", "space_group": "R3m", "cell": {"a": 5.893, "c": 21.486}, "sites": [["Fr", "3a", 0, 0, 0], ["Ra", "3a", 0, 0, 0.2151], ["Ra", "3a", 0, 0, 0.4208], ["Ni", "3a", 0, 0, 0.6057], ["Ni", "3a", 0, 0, 0.8265], ["F", "9b", 0.1595, 0.8405, 0.5443], ["F", "9b", 0.1636, 0.8364, 0.3176], ["F", "9b", 0.1665, 0.8335, 0.7799]]}}, "notes_on_the_results": {"notes": ["Through its 12 F, Ra1 shares faces with 4 Ra and 6 Ni, and corners with 6 Ra. Through its 12 F, Ra2 shares faces with 4 Ra and 4 Ni, and corners with 6 Ra and 3 Ni. Through its 6 F, Ni1 shares faces with 4 Ra, and corners with 3 Ra and 3 Ni (Ni–F–Ni 173°). Through its 6 F, Ni2 shares faces with 6 Ra, and corners with 3 Ni (Ni–F–Ni 173°). That count leaves out Fr.", "The relaxed crystal is itself among the listed phases, one built by analogy with a form of CsBa₂Ni₂F₉.", "Francium and radium have no stable isotopes, so this crystal is radioactive.", "Its opposed Ni moments are equal, as in an antiferromagnet, and it counts as ferrimagnetic only because no symmetry relates their sites.", "Occupations of the d shells' natural orbitals, out of 1 for each spin, with U = 2.4 eV on Ni: Ni1, majority 1.00 × 5 and minority 1.00 × 3, 0.10 × 2; Ni2, majority 1.00 × 5 and minority 1.00 × 3, 0.11 × 2.", "The band gap is indirect, from the zone-boundary point k = (0, 0, 1.5) to the zone-boundary point k = (0.5, 0, 0.5). Both edges of the gap belong to the spin of the negative moments. The least direct gap within one spin lies at the zone-boundary point k = (0, 0.5, 1). Here k is in the reciprocal axes of the conventional cell."]}, "run_times": {"relaxation_and_ground_state": ["r²SCAN+U single point, 9 runs: from 11 s (14 atoms, 50 k-points, light settings) to 2.0 min (14 atoms, 196 k-points, spin-polarised) on 4 vCPUs, summing to 6.4 min.", "r²SCAN+U single point, 5 runs (28 atoms, spin-polarised): from 23 s (32 k-points, light settings) to 45 s (98 k-points) on 16 vCPUs (AMD EPYC), summing to 2.4 min.", "r²SCAN+U relaxation (14 atoms, 50 k-points, spin-polarised, 9 steps): 2.0 min on 16 vCPUs (Intel Xeon).", "r²SCAN+U single point with band energies, 3 runs (14 atoms, 196 k-points, spin-polarised): from 18 s (bands at 11 k-points) to 57 s (bands at 42 k-points) on 16 vCPUs, summing to 97 s.", "r²SCAN+U single point with band energies (14 atoms, 36 k-points, bands at 14 k-points, spin-polarised): 31 s on 4 vCPUs (AMD EPYC).", "r²SCAN+U+SOC single point with band energies, 2 runs (14 atoms, 36 k-points): 76 s (bands at 14 k-points) and 6.2 min (with a search for the band edges over many further k-points) on 16 vCPUs (Intel Xeon).", "Together these used 4.0 vCPU-hours."]}}